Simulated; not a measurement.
{"formula": "CsIOF4", "space_group": "Pnma", "property": "Seebeck coefficient against doping and temperature", "of": {"carriers": "electrons"}, "method": {"name": "Boltzmann equation at a constant relaxation time, on r²SCAN's bands with spin–orbit coupling", "program": "The DFT code and BoltzTraP2 26.3.1", "known_error": "In our only tests with gaps over 1 eV in r²SCAN, on three oxides and TiCoSb, whose gaps reach 2.2 eV, it fell short of all 14 measured coefficients, typically by a third. Our checks add no k-points between the lines that a note describes, so a value can occasionally be off by several times what they show, above all where many bands cross near an edge, as in a supercell."}, "notes": ["Each mass is that of one parabolic band with as many electrons and the same conductivity or Seebeck coefficient.", "The values without an axis are for grains of all orientations side by side.", "While one sign of carrier conducts, the coefficient depends on how the relaxation time changes with energy, and not on its length. The second set of values has scattering in proportion to the density of states, which in doped crystals missed measurements by more, nearly always falling short, and sometimes had the wrong sign.", "The highest power factor is sought among the dopings of 10¹⁷ to 10²¹ per cm³ that give the coefficient the carriers' own sign, and leave the Fermi level within 0.5 eV of the gap.", "Doping only moves the Fermi level in the static crystal's bands, which is crude at 10²¹ per cm³. Phonon drag and polarons are left out, and whether the crystal can be so doped or so heated isn't calculated.", "The remaining notes are on the crystal's structure and ground state.", "The gap of a halide in r²SCAN is typically 25 to 35% too narrow, by our tests.", "With spin–orbit coupling a gap in r²SCAN is usually too narrow, so it needn't be nearer the real one than the gap without."], "caution": "Some of these results are doubtful; see the notes after them.", "values": {"net_doping_per_cm3": [1e+18, 1e+19, 1e+20, 1e+21], "seebeck_coefficient_microvolt_per_K": {"300 K": [-719, -521, -323, -128], "600 K": [-764, -566, -367, -164], "900 K": [-780, -581, -382, -178]}, "seebeck_coefficient_with_scattering_by_density_of_states_microvolt_per_K": {"300 K": [-716, -518, -320, -137], "600 K": [-773, -574, -376, -176], "900 K": [-787, -588, -389, -185]}, "seebeck_coefficient_by_axis_microvolt_per_K": {"a": {"300 K": [-726, -527, -329, -135], "600 K": [-768, -569, -370, -167], "900 K": [-779, -581, -382, -176]}, "b": {"300 K": [-672, -474, -275, -73], "600 K": [-731, -532, -334, -141], "900 K": [-780, -582, -384, -193]}, "c": {"300 K": [null, null, null, null], "600 K": [null, null, null, null], "900 K": [null, null, null, null]}}, "conductivity_over_relaxation_time_1e18_per_ohm_m_s": {"300 K": [0.0047, 0.047, 0.46, 4.1], "600 K": [0.0038, 0.038, 0.38, 3.5], "900 K": [0.0031, 0.031, 0.31, 2.9]}, "conductivity_over_relaxation_time_by_axis_1e18_per_ohm_m_s": {"a": {"300 K": [0.011, 0.11, 1.1, 10], "600 K": [0.0094, 0.094, 0.93, 8.8], "900 K": [0.0078, 0.078, 0.77, 7.2]}, "b": {"300 K": [0.0021, 0.021, 0.2, 1.3], "600 K": [0.0012, 0.012, 0.12, 0.92], "900 K": [0.00091, 0.0091, 0.089, 0.79]}, "c": {"300 K": [null, null, null, null], "600 K": [null, null, null, null], "900 K": [null, null, null, null]}}, "fermi_level_above_the_conduction_band_bottom_eV": {"300 K": [-0.17, -0.11, -0.05, 0.03], "600 K": [-0.37, -0.25, -0.13, 0.0], "900 K": [-0.59, -0.41, -0.23, -0.04]}, "conductivity_mass_in_electron_masses": {"300 K": [6.0, 6.0, 6.1, 6.8], "600 K": [7.4, 7.4, 7.5, 8.0], "900 K": [9.0, 9.0, 9.1, 9.8]}, "seebeck_mass_in_electron_masses": {"300 K": [5.8, 5.7, 5.7, 4.9], "600 K": [4.1, 4.1, 4.0, 3.5], "900 K": [3.1, 3.1, 3.0, 2.6]}, "highest_power_factor_over_relaxation_time_1e10_W_per_m_K2_s": {"300 K": 7.6, "600 K": 9.7, "900 K": 9.3}, "doping_at_that_power_factor_per_cm3": {"300 K": 5e+20, "600 K": 7e+20, "900 K": 8e+20}, "seebeck_coefficient_at_that_power_factor_microvolt_per_K": {"300 K": -179, "600 K": -192, "900 K": -196}, "gap_of_these_bands_eV": 5.49}, "structure": {"cell": {"a": 6.166, "b": 6.057, "c": 15.399}, "sites": [["Cs", "4c", 0.2147, 0.25, 0.102], ["I", "4c", 0.2278, 0.25, 0.8378], ["O", "4c", 0.4877, 0.25, 0.6012], ["F", "8d", 0.098, 0.0162, 0.7613], ["F", "8d", 0.1529, 0.5207, 0.4159]], "relaxed_in": "r²SCAN", "starting_structure": "a measured one from the Crystallography Open Database"}, "ground_state": {"method": "r²SCAN", "program": "dft", "energy_above_hull_meV_per_atom": 0, "magnetic_order": "none"}, "notes_on_the_results": {"notes": ["The electrons are so heavy that they may hop rather than move in bands, which the calculation assumes.", "The bands have a gap of 5.49 eV, against a gap of 5.65 eV without spin–orbit coupling.", "The sums count the calculated bands' states within 1.2 eV of the band edges, with BoltzTraP2's limit on the Fermi function's argument (fd._FD_XMAX) set to 60. For the second set, our script finds the mean squared velocity at each energy in bins of 0.005 meV, on up to eight randomly shifted k-meshes.", "BoltzTraP2 interpolated the bands from 225 k-points that symmetry leaves distinct, and misses further points near the edges by about 1 meV. The crystal's lattice planes lie up to 15.4 Å apart, so each k-point near a band edge was put on a line of 16 across the zone, at right angles to those planes. As a check, the sums were repeated with lines of half as many, and with a Fourier series that is smoother from one line to the next, each time with other random shifts. That changes the given tables of Seebeck coefficients and conductivities by 5% or less, with a coefficient's size taken as at least 86 μV/K and at most 500. Any that it changes by over 5%, or doesn't give, is null, as is an axis's coefficient wherever its conductivity is. So is any mass or power factor that rests on one, or itself changes by over 10%, or whose best doping isn't settled."]}, "run_times": {"this_property": ["r²SCAN+SOC single point with band energies, 2 runs (28 atoms, 18 k-points): 35 s (bands at 24 k-points) and 81 s (bands at 48 k-points) on 16 vCPUs (Intel Xeon).", "r²SCAN+SOC single point with band energies, 2 runs (28 atoms, 18 k-points): 97 s (bands at 96 k-points) and 2.4 min (bands at 95 k-points) on 16 vCPUs (Intel Xeon).", "BoltzTraP2, band interpolation and Boltzmann transport, 3 runs (28 atoms, 20 bands): from 20 s (125 irreducible k-points) to 28 s (225 irreducible k-points) on 4 vCPUs (AMD EPYC), summing to 72 s.", "Together these used 99 vCPU-minutes."]}}